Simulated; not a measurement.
{"formula": "ScGa2AlO6", "space_group": "C2/c", "property": "Bader charges", "method": {"name": "r²SCAN, with Bader's analysis of the density", "program": "our DFT code", "known_error": "In our tests on over 100 crystals, our DFT code's and VASP's mean charges of an element differed by 0.01 e in the median, and by about 0.3 e at most, in perchlorates, where our DFT code's match a calculation with all the electrons."}, "notes": ["A Bader charge is not an oxidation state: in a salt it's usually smaller, and in an alloy it also counts how the atoms share the space.", "Our own script averages the atoms' charges, and gives any maximum of the density on a bond between two like atoms of a non-metal or metalloid to those atoms.", "The remaining notes are on the crystal's structure and ground state.", "The gap in r²SCAN is typically 20 to 30% too narrow, by our tests."], "structure": {"cell": {"a": 9.391, "b": 8.886, "c": 5.202, "beta": 98.39}, "sites": [["Sc", "4e", 0, 0.097, 0.25], ["Ga", "8f", 0.1859, 0.4072, 0.2965], ["Al", "4e", 0, 0.7262, 0.25], ["O", "8f", 0.1057, 0.2587, 0.0819], ["O", "8f", 0.1139, 0.0988, 0.6319], ["O", "8f", 0.1305, 0.4127, 0.6276]], "relaxed_in": "r²SCAN", "starting_structure": "a calculated one from the Alexandria database"}, "values": {"mean_charges_e": {"Sc": 2.1, "Ga": 1.94, "Al": 2.6, "O": -1.43}, "mean_basin_volumes_Å3": {"Sc": 8.2, "Ga": 8.5, "Al": 3.3, "O": 13.1}}, "ground_state": {"method": "r²SCAN", "program": "our DFT code", "energy_above_hull_meV_per_atom": 36, "magnetic_order": "none"}, "run_times": {"this_property": ["Our DFT code, r²SCAN single point with Bader charges (20 atoms, 196 k-points): 12 s on 16 vCPUs (AMD EPYC)."]}}